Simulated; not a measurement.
{"material": "amorphous Si₅₀Ca₄₀P₁₀ oxide", "nominal_atomic_percent": {"Ca": 15.09, "O": 62.26, "P": 3.77, "Si": 18.87}, "how_its_cells_were_made": "The learned potential PET-MAD-S 1.6 cooled 6 melts of about 101 atoms (starting temperature 3600 to 4500 K) at 78 to 98 K/ps, with its pressure corrected to DFT's, to 45% of their starting temperature, and then to 300 K in a few ps. VASP, in r²SCAN+rVV10 without spin, then relaxed each glass's atoms and volume at 0 K. Springs kept the hot anions from pairing. So fast a quench leaves more disorder than a real glass has, and the composition may really crystallise or unmix.", "cell": "Number 2 of 6. One cell's values scatter about the glass's.", "atoms_in_the_cell": {"Ca": 15, "O": 63, "P": 4, "Si": 19}, "structure": {"method": "A learned potential's quench, last relaxed in r²SCAN+rVV10 by our DFT code.", "cubic_cell_side_angstrom": 11.021, "positions_angstrom": {"Ca": [[7.13, 1.78, 7.89], [0.18, 1.24, 4.74], [4.01, 7.17, 6.96], [7.6, 7.43, 3.19], [0.02, 7.26, 7.74], [9.17, 4.89, 6.24], [4.61, 10.67, 2.62], [6.09, 10.44, 5.99], [7.46, 4.35, 0.3], [4.81, 2.41, 0.04], [1.02, 10.35, 7.39], [1.8, 0.12, 0.16], [1.56, 7.52, 1.28], [2.96, 2.45, 8.2], [2.41, 5.37, 4.51]], "O": [[10.63, 1.59, 0.5], [0.25, 10.61, 9.46], [9.92, 8.35, 10.03], [8.53, 8.04, 1.18], [9.94, 7.94, 4.08], [2.29, 8.97, 10.72], [10.54, 10.07, 0.86], [6.23, 3.38, 9.47], [4.33, 0.46, 4.66], [1.09, 6.56, 3.2], [6.67, 1.49, 3.09], [10.56, 1.0, 7.07], [5.86, 3.53, 4.43], [4.87, 0.72, 7.63], [8.03, 8.93, 5.42], [3.39, 7.63, 4.74], [6.98, 8.51, 9.61], [9.6, 3.63, 1.79], [0.55, 3.0, 8.32], [4.14, 9.39, 8.81], [10.85, 4.01, 10.61], [3.45, 0.79, 9.79], [10.16, 5.29, 8.32], [5.48, 8.52, 3.54], [7.44, 10.52, 7.83], [10.53, 9.0, 6.46], [2.16, 0.95, 6.26], [3.09, 3.62, 10.22], [8.31, 7.3, 7.65], [1.57, 5.39, 9.12], [3.59, 6.9, 9.46], [3.95, 2.8, 6.06], [6.4, 5.96, 8.87], [3.25, 8.76, 2.47], [4.27, 5.34, 5.67], [8.41, 3.28, 4.1], [10.79, 3.21, 5.95], [7.18, 2.07, 0.74], [7.61, 6.35, 5.32], [5.32, 4.61, 0.87], [6.58, 10.71, 1.49], [1.98, 8.32, 8.04], [5.94, 8.13, 6.67], [8.43, 6.43, 10.28], [6.15, 4.02, 7.0], [2.38, 2.27, 4.05], [3.39, 4.08, 2.61], [8.82, 0.71, 2.14], [4.27, 6.45, 2.71], [7.74, 5.31, 2.34], [4.12, 4.82, 8.43], [9.89, 5.31, 3.89], [2.96, 5.77, 0.51], [9.82, 10.61, 4.42], [0.36, 6.24, 5.71], [7.13, 1.5, 5.67], [9.08, 2.93, 7.75], [1.18, 3.22, 1.84], [0.61, 0.6, 2.62], [8.58, 10.59, 10.18], [3.34, 1.5, 1.65], [5.95, 10.97, 9.89], [10.57, 6.58, 0.64]], "P": [[10.44, 2.48, 7.25], [9.39, 7.36, 0.17], [7.33, 0.96, 1.76], [4.08, 7.88, 3.42]], "Si": [[2.93, 8.39, 9.37], [10.37, 0.44, 1.7], [7.4, 7.63, 6.25], [3.29, 1.49, 5.26], [9.66, 9.23, 5.14], [4.57, 10.95, 8.99], [2.57, 2.65, 2.47], [4.06, 5.22, 1.6], [0.22, 4.46, 9.12], [5.06, 3.99, 5.75], [7.05, 2.42, 4.4], [7.26, 10.11, 9.34], [8.87, 4.44, 3.02], [5.72, 4.54, 8.51], [10.08, 10.0, 10.29], [10.88, 6.61, 4.22], [7.51, 7.11, 9.06], [10.88, 3.14, 0.93], [3.08, 5.25, 9.84]]}}, "density": {"method": "The volume that VASP's r²SCAN+rVV10 gave after the learned potential's quench.", "known_error": "It was 4% from the measured density (root mean square) in 45 oxide glasses and dense films.", "g_per_cm3": 2.81}, "thermal_conductivity": {"method": "Calculated by the harmonic theory of Allen and Feldman, in r²SCAN+rVV10 without spin, by our plane-wave PAW DFT code. That relaxed the cell's atoms again at its volume, to 0.003 eV/Å, and found its force constants by perturbation theory, at 500 eV and Γ. They were interpolated to 4×4×4 wavevectors, with the long-ranged forces of the Born charges. A mode's diffusivity sums its couplings to the others by the heat flux, and we gave that sum's delta function a Gaussian's standard deviation of 1.3 meV, which is four spacings of the lower half of the modes. The modes have Bose–Einstein statistics, and the structure is frozen at every temperature. Anharmonicity, the long free paths of sound waves, any electrons' heat and a film's interfaces are left out.", "known_error": "It usually reads low, and it failed its check on films. For about 55 bulk oxide glasses at room temperature, it gave a median 0.8 of the measured value, and 0.65 to 1.1 for eight in ten. About a quarter of those were measured as diffusivities, which we multiplied by our own heat capacities. For 19 oxide and nitride films the median was 0.8 too, but that range was 0.5 to 1.6, and it predicted the changes between one laboratory's films no better than assuming none. In–Zn and In–Ga–Zn oxides read 0.45 to 0.75, and no oxide of Hf or Zr could be checked. Other temperatures are nearly unchecked, and the cold values can be much lower still, as Si₃N₄'s was at 100 K.", "at_300_k_w_per_m_k": 0.829, "along_x_y_and_z_at_300_k_w_per_m_k": [0.784, 0.841, 0.864], "by_temperature_w_per_m_k": {"100 K": 0.456, "150 K": 0.613, "200 K": 0.713, "250 K": 0.781, "300 K": 0.829, "400 K": 0.894, "500 K": 0.934, "600 K": 0.959}}, "dielectric_response": {"method": "Perturbation theory in r²SCAN+rVV10 by our DFT code, on a shifted 2×2×2 mesh, with the ions' part from the harmonic modes at Γ. One soft mode can dominate that part in a cell.", "known_error": "These weren't themselves checked against measurements. In 356 oxide cells both constants were a median 2% above those of a method in VASP, whose static constant erred by about 25% against measured oxides. That one was 1.6 to 1.8 times too high for five of nine films with much La or Zr, and only 0.4 to 0.6 of the four highest measured constants, those of Nb₂O₅, SrTa₂O₆, LaLuO₃ and a bismuth borate.", "electronic_dielectric_constant": 2.62, "static_dielectric_constant": 7.05, "mean_born_charges_e": {"Ca": 2.37, "O": -1.74, "P": 3.39, "Si": 3.19}}, "run_times": ["r²SCAN+rVV10 relaxation, perturbation theory with a field and Allen–Feldman sums in our DFT code (101 atoms): 424 s on 16 vCPUs (AMD EPYC)."]}